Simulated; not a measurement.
{"formula": "BaHCl", "space_group": "P4/nmm", "property": "infrared spectrum", "method": {"name": "r²SCAN, from the harmonic vibrations at Γ and the Born charges", "program": "dft", "known_error": "In our tests of r²SCAN on 200 measured infrared and Raman lines of 41 crystals, half of the frequencies were within 1.6% and nine in ten within 7%, soft ones worst, but no intensity was compared with a measurement."}, "notes": ["By symmetry, the optical modes are 2A1g + B1g + 3Eg, seen in Raman spectra alone; and 2A2u + 2Eu, seen in infrared spectra alone.", "Only a few kinds of bond are examined in naming a mode's motion, so it may also stretch others.", "The lines are at their harmonic, transverse frequencies. Stability away from Γ wasn't calculated. Intensities are areas, averaged over directions and for a mole of the formula as it's written. A relative one has the largest as 100, and is null where symmetry forbids the line. Brackets give the direction of the field that is absorbed. Only the main shares of the kinetic energy are given.", "The remaining notes are on the crystal's structure and ground state.", "The gap in r²SCAN is typically 20 to 30% too narrow, by our tests."], "structure": {"origin_choice": 2, "cell": {"a": 4.401, "c": 7.233}, "sites": [["Ba", "2c", 0.25, 0.25, 0.2075], ["H", "2a", 0.75, 0.25, 0], ["Cl", "2c", 0.25, 0.25, 0.654]], "relaxed_in": "r²SCAN", "starting_structure": "a measured one from the Crystallography Open Database"}, "values": {"infrared_active_lines": 4, "strongest_line_cm-1": 723, "its_intensity_km_per_mol": 2163, "total_intensity_km_per_mol": 3294, "highest_polar_longitudinal_frequency_cm-1": 996, "lines": [{"frequency_cm-1": 78, "symmetry": "Eg", "relative_intensity": null, "raman_active": true, "kinetic_energy": "Ba 90%"}, {"frequency_cm-1": 110, "symmetry": "A1g", "relative_intensity": null, "raman_active": true, "kinetic_energy": "Ba 94%"}, {"frequency_cm-1": 126, "symmetry": "Eu (⊥ c)", "relative_intensity": 7, "raman_active": false, "kinetic_energy": "Cl 80%, Ba 20%"}, {"frequency_cm-1": 128, "symmetry": "A2u (∥ c)", "relative_intensity": 5, "raman_active": false, "kinetic_energy": "Cl 79%, Ba 21%"}, {"frequency_cm-1": 143, "symmetry": "Eg", "relative_intensity": null, "raman_active": true, "kinetic_energy": "Cl 90%"}, {"frequency_cm-1": 156, "symmetry": "A1g", "relative_intensity": null, "raman_active": true, "kinetic_energy": "Cl 94%"}, {"frequency_cm-1": 723, "symmetry": "Eu (⊥ c)", "relative_intensity": 100, "raman_active": false, "kinetic_energy": "H 99%", "motion": "stretches Ba–H"}, {"frequency_cm-1": 772, "symmetry": "B1g", "relative_intensity": null, "raman_active": true, "kinetic_energy": "H 100%", "motion": "stretches Ba–H"}, {"frequency_cm-1": 795, "symmetry": "Eg", "relative_intensity": null, "raman_active": true, "kinetic_energy": "H 100%", "motion": "stretches Ba–H"}, {"frequency_cm-1": 895, "symmetry": "A2u (∥ c)", "relative_intensity": 40, "raman_active": false, "kinetic_energy": "H 99%", "motion": "stretches Ba–H"}]}, "ground_state": {"method": "r²SCAN", "program": "dft", "energy_above_hull_meV_per_atom": 0, "magnetic_order": "none"}, "notes_on_the_results": {"notes": ["The Born charges, as means over directions and each element's atoms, are 2.38 for Ba, −1.02 for H and −1.36 for Cl."]}, "run_times": {"this_property": ["r²SCAN DFPT Γ-point phonons, permittivity and Born charges with their ground state (6 atoms, 64 k-points, further k-points of its own for the field's response): 22 s on 4 vCPUs (AMD EPYC)."]}}